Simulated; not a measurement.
{"formula": "BaSr2GaO4F", "space_group": "I4/mcm", "property": "point defect", "of": {"defect": "S on F's site"}, "method": {"name": "r²SCAN supercell at one k-point, searched from several starting structures in PBEsol, corrected for its size, and set against HSE06's band edges", "program": "VASP 6.6.1, with our DFT code for the band edges and the permittivity, and pydefect 0.10.1 for the correction", "known_error": "Twenty-four acceptors' levels were 0.26 eV from measured ones on average, and mostly too deep; formation energies were 0.5 eV off for Schottky and Frenkel pairs, nearly all in halides, and a like calculation of neutral oxygen vacancies was 0.8 eV off."}, "notes": ["Charges from +3 to −1 were calculated, in a supercell of 72 atoms whose images lie 9.8 Å apart. There, at one mean-value k-point, away from Γ, VASP relaxed 19 defect structures with PBEsol, and then, with r²SCAN, the best at each charge that the defect held. A relaxation stops, often at its first step in the second functional, once it is predicted to gain under 4 meV more in the first or 8 meV in the second, and that gain is counted. One that runs out of steps may have up to 50 meV left. The size correction (after Kumagai and Oba) uses a static permittivity of 13.5 to 14.7 by axis.", "Only the nearest neighbours are listed, so longer bonds may be left out.", "The remaining notes are on the crystal's structure and ground state.", "The gap in r²SCAN is typically 20 to 30% too narrow, by our tests."], "caution": "Some of these results are doubtful; see the notes after them.", "values": {"stable_charges": null, "transition_levels": null, "formation_energy_with_fermi_level_at_valence_band_top_eV": null, "formation_energy_with_fermi_level_in_mid_gap_eV": null}, "structure": {"cell": {"a": 6.904, "c": 11.427}, "sites": [["Ba", "4a", 0, 0, 0.25], ["Sr", "8h", 0.1676, 0.6676, 0], ["Ga", "4b", 0, 0.5, 0.25], ["O", "16l", 0.1432, 0.6432, 0.3577], ["F", "4c", 0, 0, 0]], "relaxed_in": "r²SCAN", "starting_structure": "a calculated one from the Materials Cloud three-dimensional crystals database, as copied in the data set Massive Atomic Diversity"}, "ground_state": {"method": "r²SCAN", "program": "our DFT code", "energy_above_hull_meV_per_atom": 0, "magnetic_order": "none"}, "notes_on_the_results": {"notes": ["The band edges are HSE06's, by our DFT code, 5.7 eV apart. Aligned by the mean electrostatic potential, HSE06's valence-band top lies 0.79 eV below r²SCAN's, and its conduction-band bottom 0.20 eV above r²SCAN's, whose gap is 4.75 eV with the supercell's settings. Unless it is said below, a deep level stays put while those edges move, so its depth changes by that edge's shift.", "The defect's levels aren't settled, since at a charge of +3 a run didn't finish or didn't settle.", "The study goes on without counting those runs of the defect, so none of the numbers below is settled. As the Fermi level rises through the gap, the defect's charge goes from +3 to +1, then −1. (+3/+1) lies 1.15 eV above the valence-band top and 4.58 eV below the conduction-band bottom. It takes more than one electron at once (negative U), and there the charge +2 lies 0.34 eV higher. (+1/−1) lies 1.38 eV above the valence-band top and 4.36 eV below the conduction-band bottom. It takes more than one electron at once, but there the charge 0 lies 0.01 eV higher, so near that a negative U isn't shown. A missing state could only deepen the acceptor level.", "At a charge of −1, it has 4 Sr at 2.69 Å, 2 Ba at 2.92 Å and 8 O at 3.28 Å, where F had 4 Sr at 2.57 Å, 2 Ba at 2.86 Å and 8 O at 3.11 Å. At a charge of +1, it has 4 O at 1.75 to 3.20 Å, 2 Sr at 2.67 Å and 1 Ba at 2.84 Å, where F had 4 Sr at 2.57 Å, 2 Ba at 2.86 Å and 8 O at 3.11 Å (of which 1 Ba is now 3.27 Å away, 2 Sr are now 2.92 Å away and 4 O are now 3.34 to 3.53 Å away), and lies 0.6 Å off the site, and one O atom has moved 0.8 Å towards the defect's site. At a charge of +3, it has 4 O at 1.62 to 3.27 Å, 1 Sr at 2.62 Å and 1 Ba at 2.74 Å, where F had 4 Sr at 2.57 Å, 2 Ba at 2.86 Å and 8 O at 3.11 Å (of which 1 Ba is now 3.82 Å away, 3 Sr are now 2.94 to 3.47 Å away and 4 O are now 3.37 to 4.08 Å away), and lies 1.2 Å off the site, and one O atom has moved 0.8 Å towards the defect's site.", "Formation energy, not settled: 1.92 eV with the Fermi level in mid-gap (−0.27 eV at the valence-band top and −0.94 eV at the conduction-band bottom), under the conditions of growth that favour the defect most, with chemical potentials, counted from the elements at 0 K, of −1.42 eV for S and −5.14 eV for F, in equilibrium with solid BaS from the Materials Project, solid BaSO₄ from the Materials Project and solid Sr₄Ga₂O₇ (structure by analogy). Where the energy is below zero, the defect would form until it had moved the Fermi level.", "At a charge of 0 the defect can capture an electron from the conduction-band bottom, which frees 4.36 eV. Its luminescence isn't settled, since its levels aren't, so these numbers are only for information. The atoms then move, by 2.5 amu^½ Å in mass-weighted distance, and give 0.85 eV to phonons, so the emission peaks at 3.51 eV. Of that relaxation, 0.40 eV is the correction for the cell's size, mostly for the ions' polarisation beyond it. The motion and its forces are only those within the cell. By the forces that set off that motion, the phonons' mean energy is 44 meV, and so the Huang–Rhys factor is 19. That makes the band 0.46 eV wide at half its height in the cold, and 0.55 eV at 300 K. The two states' parabolas cross 3.6 eV up, which is the classical barrier to capture without light. Any error in HSE06's gap passes into these energies. This capture is at the level (0/−1), 1.37 eV above the valence-band top and 4.36 eV below the conduction-band bottom. That isn't among the levels above, since the state at a charge of 0 misses being stable by 0.01 eV where it comes nearest. In that state, with one unpaired electron and 52% of the atoms' spin on one S, it has 4 Sr at 2.73 Å, 2 Ba at 2.97 Å and 8 O at 3.06 to 3.25 Å, where F had 4 Sr at 2.57 Å, 2 Ba at 2.86 Å and 8 O at 3.11 Å.", "At a charge of +3 at least one starting structure didn't settle, or rearranged the whole cell, and is left out."]}, "run_times": {"this_property": ["Our DFT code, r²SCAN single point (18 atoms, 32 k-points): 5 s on 4 vCPUs (Intel Xeon 6975P-C).", "Our DFT code, HSE06 single point with band energies (18 atoms, 3×3×3 k-mesh, bands at 1 k-point): 40 s on 16 vCPUs (AMD EPYC).", "Our DFT code, r²SCAN single point with band energies (18 atoms, 75 k-points, bands at 4 k-points): 12 s on 4 vCPUs (AMD EPYC).", "Our DFT code, r²SCAN DFPT Γ-point phonons, permittivity and Born charges with their ground state (18 atoms, 32 k-points, further k-points of its own for the field's response): 28 s on 16 vCPUs (AMD EPYC).", "pydefect, finite-size charge corrections, 21 runs: 2 to 3 s each on 4 vCPUs, summing to 44 s.", "Its runs, timed or not, include those on the perfect crystal, and any on an element, but not those behind its hull of competing phases."]}}